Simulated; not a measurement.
{"formula": "AgBS2", "space_group": "R3c", "property": "point defect", "of": {"defect": "S vacancy", "site": ["S", "18b", 0.0429, 0.2461, 0.6417]}, "method": {"name": "r²SCAN supercell at one k-point, searched from several starting structures in PBEsol, corrected for its size, and set against HSE06's band edges", "program": "VASP 6.6.1, with our DFT code for the band edges and the permittivity, and pydefect 0.10.1 for the correction", "known_error": "Seven anion vacancies' levels were 0.6 eV from measured ones on average; formation energies were 0.5 eV off for Schottky and Frenkel pairs, nearly all in halides, and a like calculation of neutral oxygen vacancies was 0.8 eV off."}, "notes": ["Charges from +2 to −2 were calculated, in a supercell of 48 atoms whose images lie 10.2 Å apart. There, at one mean-value k-point, away from Γ, VASP relaxed twelve defect structures with PBEsol, and then, with r²SCAN, the best at each charge that the defect held. A relaxation stops, often at its first step in the second functional, once it is predicted to gain under 4 meV more in the first or 8 meV in the second, and that gain is counted. One that runs out of steps may have up to 50 meV left. The size correction (after Kumagai and Oba) uses a static permittivity of 5.0 to 7.4 by axis.", "The remaining notes are on the crystal's structure and ground state.", "r²SCAN puts Cu's and Ag's filled d levels too high, so such a compound's gap is typically 0.6 to 1.1 eV too narrow, and can close."], "caution": "Some of these results are doubtful; see the notes after them.", "values": {"host_band_gap_eV": 3.04, "stable_charges": [2, 0, -1, -2], "transition_levels": [{"charges": "+2/0", "above_valence_band_eV": 0.16, "below_conduction_band_eV": 2.88}, {"charges": "0/-1", "above_valence_band_eV": 2.47, "below_conduction_band_eV": 0.57}, {"charges": "-1/-2", "above_valence_band_eV": 2.92, "below_conduction_band_eV": 0.11}], "formation_energy_with_fermi_level_at_valence_band_top_eV": {"+2": 1.76, "+1": 2.22, "0": 2.08, "-1": 4.55, "-2": 7.47}, "formation_energy_with_fermi_level_in_mid_gap_eV": 2.08, "growth_for_these_energies": {"favours_the_defect": "most", "chemical_potentials_from_elements_at_0_K_eV": {"S": -0.47}, "in_equilibrium_with": ["elemental Ag", "solid B₂S₃ from our own calculations"]}, "opposite_growth": {"chemical_potentials_from_elements_at_0_K_eV": {"S": -0.18}, "in_equilibrium_with": ["solid Ag₃BS₃ (structure by analogy)", "solid BS₂"], "adds_to_formation_energy_eV": 0.29}, "unpaired_electrons": {"+2": 0, "0": 0, "-1": 1, "-2": 0}, "capture_of_a_carrier": {"charge_before": -1, "captures": "hole", "zero_phonon_line_eV": 2.47, "relaxation_energy_eV": 0.27, "mean_phonon_energy_meV": 53, "huang_rhys_factor": null, "classical_barrier_to_nonradiative_capture_eV": 4.48, "emission_peak_if_radiative_eV": 2.2, "emission_width_at_300_K_eV": 0.32}}, "structure": {"cell": {"a": 15.517, "c": 7.322}, "sites": [["Ag", "18b", 0.0131, 0.4686, 0], ["B", "18b", 0.021, 0.1208, 0.6265], ["S", "18b", 0.0429, 0.2461, 0.6417], ["S", "18b", 0.131, 0.0229, 0.1217]], "relaxed_in": "r²SCAN", "starting_structure": "a guess, made by putting other elements into another crystal's structure, and relaxing or resizing it with learned potentials"}, "ground_state": {"method": "r²SCAN", "program": "our DFT code", "energy_above_hull_meV_per_atom": 0, "magnetic_order": "none"}, "notes_on_the_results": {"notes": ["Aligned by the mean electrostatic potential, HSE06's valence-band top lies 0.47 eV below r²SCAN's, and its conduction-band bottom 0.24 eV above r²SCAN's, whose gap is 2.33 eV with the supercell's settings. Unless it is said below, a deep level stays put while those edges move, so its depth changes by that edge's shift.", "The level (+2/0) takes more than one electron at once (negative U), and there the charge +1 lies 0.30 eV higher.", "At a charge of +2, one Ag atom nearby moves 1.5 Å away from the site, and then has 2 S at 2.34 Å, while 2 other Ag atoms move 0.9 Å away from the site. At a charge of 0, one Ag atom nearby moves 1.3 Å towards the site, and then has 1 B at 2.25 Å, 1 S at 2.56 Å and 1 Ag at 2.71 Å, while one other Ag atom moves 1.0 Å. At a charge of −1, with one unpaired electron and 33% of the atoms' spin on one B, one Ag atom nearby moves 1.3 Å towards the site, and then has 1 B at 2.20 Å, 1 S at 2.57 Å and 1 Ag at 2.78 Å, while 2 other Ag atoms move 0.8 to 0.9 Å. At a charge of −2, one Ag atom nearby moves 1.4 Å towards the site, and then has 1 B at 2.19 Å, 1 S at 2.59 Å and 1 Ag at 3.01 Å, while 2 other Ag atoms move 1.1 to 1.3 Å.", "At a charge of −1 the defect can capture a hole from the valence-band top, which frees 2.47 eV. The atoms then move, by 8.0 amu^½ Å in mass-weighted distance, and give 0.27 eV to phonons, so the emission peaks at 2.20 eV. Of that relaxation, 0.07 eV is the correction for the cell's size, mostly for the ions' polarisation beyond it. The motion and its forces are only those within the cell. By the forces that set off that motion, the phonons' mean energy is 53 meV, and so the Huang–Rhys factor is 5.1. That makes the band 0.28 eV wide at half its height in the cold, and 0.32 eV at 300 K. The two states' parabolas cross 4.5 eV up, which is the classical barrier to capture without light. Any error in HSE06's gap passes into these energies. Stiff modes rule the phonons' mean energy, and far softer ones the atoms' motion, so that Huang–Rhys factor can't be trusted. In our tests in GaN, this method's emission peaks were 0.15 to 0.9 eV too low.", "It didn't settle on every site, so a lower one may have been missed. That near the valence-band top, and at so high a charge, (+2/0) may not lie in the gap at all, given the error of the correction for the cell's size. That near the conduction-band bottom, and at so high a charge, (−1/−2) may not lie in the gap at all, given the error of the correction for the cell's size.", "The level (+2/0) lies inside r²SCAN's own valence band, and would leave the gap if it moved with that edge to HSE06's. The level (−1/−2) lies inside r²SCAN's own conduction band, and would leave the gap if it moved with that edge to HSE06's. Only the nearest neighbours are listed, so longer bonds may be left out. HSE06 often makes so wide a gap too narrow, by a few tenths of an eV or, in the widest, by over 2 eV, so levels may lie further from one edge or both than is given, and one just inside the true gap may be missed. The edges' error also passes into the formation energies of charged states, and of those with a shallow or localised carrier.", "The remaining notes are on the crystal's structure and ground state.", "Only estimates put some other structures of this formula higher, so one may still be lower. They rest partly on stored DFT results in our DFT code's r²SCAN+rVV10, shifted by a fit to the scale of our DFT code's r²SCAN, and partly on a structure that a learned potential relaxed, and DFT didn't."]}, "run_times": {"this_property": ["Our DFT code, r²SCAN single point (24 atoms, 28 k-points): 29 s on 4 vCPUs (Intel Xeon).", "Our DFT code, HSE06 single point with band energies (24 atoms, 28 k-points, bands at 2 k-points): 3.8 min on 16 vCPUs (AMD EPYC).", "Our DFT code, r²SCAN single point with band energies (24 atoms, 54 k-points, bands at 4 k-points): 52 s on 4 vCPUs (Intel Xeon).", "Our DFT code, r²SCAN DFPT Γ-point phonons, permittivity and Born charges with their ground state (24 atoms, 32 k-points, further k-points of its own for the field's response): 95 s on 16 vCPUs (AMD EPYC).", "pydefect, finite-size charge corrections, 19 runs: 2 to 3 s each on 4 vCPUs, summing to 41 s.", "Its runs, timed or not, include those on the perfect crystal, and any on an element, but not those behind its hull of competing phases."]}}